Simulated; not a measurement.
{"formula": "Ba2Ta2O7", "space_group": "Imma", "property": "Seebeck coefficient against doping and temperature", "of": {"carriers": "holes"}, "method": {"name": "Boltzmann equation at a constant relaxation time, on HSE06's bands with spin–orbit coupling, as our own script fitted them to its levels and r²SCAN's", "program": "The DFT code and BoltzTraP2 26.3.1", "known_error": "In our only tests with gaps over 1 eV in r²SCAN, on three oxides and TiCoSb, whose gaps reach 2.2 eV, it fell short of all 14 measured coefficients, typically by a third."}, "notes": ["BoltzTraP2 interpolated the bands from 117 k-points that symmetry leaves distinct, and misses further points near the edges by about 3 meV.", "Each mass is that of one parabolic band with as many holes and the same conductivity or Seebeck coefficient.", "The values without an axis are for grains of all orientations side by side.", "While one sign of carrier conducts, the coefficient depends on how the relaxation time changes with energy, and not on its length. The second set of values has scattering in proportion to the density of states, which in doped crystals missed measurements by more, nearly always falling short, and sometimes had the wrong sign.", "Doping only moves the Fermi level in the static crystal's bands, which is crude at 10²¹ per cm³. Phonon drag and polarons are left out, and whether the crystal can be so doped or so heated isn't calculated.", "The remaining notes are on the crystal's structure and ground state.", "In a wide-gap oxide of Ti, V, Nb, Ta, Mo or W, the gap in r²SCAN is typically 0 to 15% below the measured edge of absorption, by our tests.", "With spin–orbit coupling a gap in r²SCAN is usually too narrow, so it needn't be nearer the real one than the gap without."], "caution": "Some of these results are doubtful; see the notes after them.", "values": {"net_doping_per_cm3": [1e+18, 1e+19, 1e+20, 1e+21], "seebeck_coefficient_microvolt_per_K": {"300 K": [667, 469, 276, 103], "600 K": [742, 544, 346, 152], "900 K": [787, 589, 391, 196]}, "seebeck_coefficient_with_scattering_by_density_of_states_microvolt_per_K": {"300 K": [594, 396, 205, 55], "600 K": [688, 490, 293, 109], "900 K": [740, 541, 344, 152]}, "seebeck_coefficient_by_axis_microvolt_per_K": {"a": {"300 K": [656, 458, 264, 98], "600 K": [747, 548, 352, 166], "900 K": [803, 605, 407, 217]}, "b": {"300 K": [657, 459, 265, 90], "600 K": [728, 530, 332, 138], "900 K": [773, 574, 376, 182]}, "c": {"300 K": [681, 483, 290, 115], "600 K": [751, 553, 355, 158], "900 K": [792, 594, 396, 200]}}, "conductivity_over_relaxation_time_1e18_per_ohm_m_s": {"300 K": [0.013, 0.13, 1.2, 10], "600 K": [0.0089, 0.088, 0.87, 7.4], "900 K": [0.0065, 0.065, 0.64, 5.7]}, "conductivity_over_relaxation_time_by_axis_1e18_per_ohm_m_s": {"a": {"300 K": [0.0056, 0.055, 0.54, 4.0], "600 K": [0.0038, 0.037, 0.37, 3.1], "900 K": [0.0029, 0.029, 0.29, 2.6]}, "b": {"300 K": [0.016, 0.16, 1.5, 12], "600 K": [0.01, 0.099, 0.97, 7.9], "900 K": [0.0069, 0.069, 0.68, 5.8]}, "c": {"300 K": [0.017, 0.17, 1.6, 15], "600 K": [0.013, 0.13, 1.3, 11], "900 K": [0.0098, 0.098, 0.97, 8.8]}}, "fermi_level_below_the_valence_band_top_eV": {"300 K": [-0.13, -0.07, -0.01, 0.07], "600 K": [-0.34, -0.22, -0.1, 0.04], "900 K": [-0.56, -0.38, -0.2, -0.01]}, "conductivity_mass_in_electron_masses": {"300 K": [2.2, 2.2, 2.3, 2.7], "600 K": [3.2, 3.2, 3.2, 3.8], "900 K": [4.3, 4.3, 4.4, 4.9]}, "seebeck_mass_in_electron_masses": {"300 K": [3.8, 3.9, 3.9, 3.7], "600 K": [3.4, 3.4, 3.4, 3.1], "900 K": [3.2, 3.2, 3.2, 3.1]}, "highest_power_factor_over_relaxation_time_1e10_W_per_m_K2_s": {"300 K": 13, "600 K": 18, "900 K": 22}, "doping_at_that_power_factor_per_cm3": {"300 K": 5e+20, "600 K": 7e+20, "900 K": 1e+21}, "seebeck_coefficient_at_that_power_factor_microvolt_per_K": {"300 K": 158, "600 K": 187, "900 K": 196}, "gap_of_these_bands_eV": 4.4}, "structure": {"cell": {"a": 7.647, "b": 10.698, "c": 7.971}, "sites": [["Ba", "4a", 0, 0, 0], ["Ba", "4c", 0.25, 0.25, 0.25], ["Ta", "4b", 0, 0, 0.5], ["Ta", "4d", 0.25, 0.25, 0.75], ["O", "4e", 0, 0.25, 0.8358], ["O", "8h", 0, 0.0906, 0.2901], ["O", "16j", 0.1895, 0.1187, 0.5821]], "relaxed_in": "r²SCAN", "starting_structure": "a calculated one from the Materials Project"}, "ground_state": {"method": "r²SCAN", "program": "dft", "energy_above_hull_meV_per_atom": 52, "magnetic_order": "none"}, "notes_on_the_results": {"notes": ["The bands are r²SCAN's, corrected by a fit to HSE06's own levels at 36 k-points. Near the edges the fit misses a point that is left out of it by about 4 meV, on average.", "The bands have a gap of 4.40 eV, against a gap of 3.35 eV in r²SCAN with spin–orbit coupling.", "Within 0.3 eV of their top, the valence bands have maxima at the zone-boundary point k = (0.5, 0, 0.5) (2 valleys), at a point near k = (0, 0, 0.43) (2 valleys, 0.21 eV lower), at a point near k = (0.23, 0.5, 0.5) (4 valleys, 0.23 eV lower), at a point near k = (0.5, 0.5, 0.13) (4 valleys, 0.25 eV lower) and further off at other points. Here k is in the reciprocal axes of the conventional cell. Valleys with a barrier of under 15 meV between them count as one.", "The highest power factor is sought among the dopings of 10¹⁷ to 10²¹ per cm³ that give the coefficient the carriers' own sign, and leave the Fermi level within 0.5 eV of the gap. At 900 K it is still rising at one of those limits.", "The remaining notes are on the crystal's structure and ground state.", "Another structure of this formula, one from the Materials Project in space group Cmcm, lies 38 meV per atom below the crystal."]}, "run_times": {"this_property": ["r²SCAN+SOC single point with band energies, 6 runs (22 atoms, 3×3×3 k-mesh): from 13 s (bands at 6 k-points) to 41 s (bands at 55 k-points) on 16 vCPUs (AMD EPYC), summing to 2.5 min.", "Gaussian-process model of a hybrid's correction to the bands, 3 runs: 1 to 2 s each on 4 vCPUs (AMD EPYC), summing to 5 s.", "HSE06+SOC single point with band energies, 4 runs (22 atoms, 16 k-points, light settings): from 66 s (bands at 6 k-points) to 90 s (bands at 9 k-points) on 32 vCPUs, summing to 5.2 min.", "BoltzTraP2, band interpolation and Boltzmann transport (22 atoms, 20 bands, 117 irreducible k-points): 6 s on 4 vCPUs (AMD EPYC).", "BoltzTraP2, band interpolation and search for valleys (22 atoms, 20 bands, 117 irreducible k-points): 2 s on 4 vCPUs (AMD EPYC).", "Together these used 3.4 vCPU-hours."]}}